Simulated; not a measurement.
{"formula": "LiWPt6", "space_group": "P4/mmm", "property": "relaxed structure and formation energy", "method": {"name": "r²SCAN", "program": "our DFT code", "known_error": "On alloys and other crystals with few anions or none in our tests, it missed measured formation enthalpies by 0.05 eV per atom and volumes by 1.5% on average. Its competing phases and elements may have used any of our builds. Put on one zero, their energies agreed within 0.13 meV per atom in nine of ten, but about one magnetic run in fifty ended in another state."}, "notes": ["A learned potential took the relaxation's first steps, and DFT finished it. No distortion of lower symmetry was looked for, except any that an order of spins or orbitals brings, so the crystal may be unstable against one.", "The values with spin–orbit coupling rest on a further run, with no atom moved. All the others leave it out. In our tests on six compounds, our DFT code and VASP differed by 0.01 eV per atom on average in the coupling's effect on the formation energy.", "The hull is built from a list of measured and predicted phases of these elements, in the same method. Most of those were relaxed by a learned potential and then loosely by DFT, which in a few left the potential's cell as it was.", "In our tests the cohesive energies of 22 transition metals missed by 0.4 eV per atom on average, and a compound carries its elements' errors in proportion.", "The states at the Fermi level are averaged over about 0.1 eV.", "A label such as Pt1 counts that element's sites, in the structure's order.", "The formation energy is relative to bcc Li, bcc W and fcc Pt.", "Our list of phases has no other structure of this formula, so none was compared."], "values": {"formation_energy_eV_per_atom": -0.393, "energy_above_hull_meV_per_atom": 0, "cohesive_energy_eV_per_atom": 5.85, "band_gap_eV": 0.0, "states_at_fermi_level_per_eV_per_atom": 0.52, "unenhanced_sommerfeld_coefficient_mJ_per_K2_per_mol_of_atoms": 1.23, "density_g_per_cm3": 19.12, "volume_Å3_per_atom": 14.78, "magnetic_order": "none", "formation_energy_with_spin_orbit_eV_per_atom": -0.372, "band_gap_with_spin_orbit_eV": 0.0, "states_at_fermi_level_with_spin_orbit_per_eV_per_atom": 0.56, "dimensions_of_bonding": 3, "is_polar": false, "nearest_neighbours_Å": {"Pt–Pt": 2.73, "W–Pt": 2.73, "Li–Pt": 2.76}, "neighbours": {"Li": "12 Pt (8 at 2.76 and 4 at 2.77 Å) [cuboctahedron]", "W": "12 Pt (8 at 2.73 and 4 at 2.77 Å) [cuboctahedron]", "Pt1": "8 Pt at 2.76 Å and 4 Li at 2.77 Å [cuboctahedron]", "Pt2": "8 Pt at 2.73 Å and 4 W at 2.77 Å [cuboctahedron]", "Pt3": "2 W at 2.73 Å, 8 Pt (2 at 2.73, 2 at 2.76 and 4 at 2.77 Å) and 2 Li at 2.76 Å [cuboctahedron]"}, "shortest_distances_of_other_pairs_Å": {"Li–W": 3.85, "Li–Li": 3.92, "W–W": 3.92}, "lowest_mixture_of_other_formulas": [{"formula": "LiPt3", "space_group": "Cmmm", "share_of_atoms": 0.5, "formation_energy_eV_per_atom": -0.47, "structure_is_from": "Alexandria"}, {"formula": "WPt4", "space_group": "I4/m", "share_of_atoms": 0.312, "formation_energy_eV_per_atom": -0.276, "structure_is_by_analogy": true}, {"formula": "WPt2", "space_group": "Immm", "share_of_atoms": 0.188, "formation_energy_eV_per_atom": -0.348, "structure_is_from": "the Materials Project"}], "energy_above_that_mixture_meV_per_atom": -7}, "structure": {"cell": {"a": 3.921, "c": 7.692}, "sites": [["Li", "1a", 0, 0, 0], ["W", "1b", 0, 0, 0.5], ["Pt", "1c", 0.5, 0.5, 0], ["Pt", "1d", 0.5, 0.5, 0.5], ["Pt", "4i", 0, 0.5, 0.2521]], "relaxed_in": "r²SCAN", "before_relaxation": {"source": "a calculated one from the Alexandria database", "space_group": "P4/mmm", "cell": {"a": 3.951, "c": 7.764}, "sites": [["Li", "1a", 0, 0, 0], ["W", "1b", 0, 0, 0.5], ["Pt", "1c", 0.5, 0.5, 0], ["Pt", "1d", 0.5, 0.5, 0.5], ["Pt", "4i", 0, 0.5, 0.2525]]}}, "notes_on_the_results": {"notes": ["The relaxed crystal is itself among the listed phases, one from Alexandria.", "No lower state came from starting with parallel spins."]}, "run_times": {"relaxation_and_ground_state": ["The learned potential PET-MAD, first guess at the structure, which DFT may not use (8 atoms): 8 s on 4 vCPUs (Intel Xeon).", "Our DFT code, r²SCAN single point, 5 runs (8 atoms): from 7 s (294 k-points, light settings) to 18 s (294 k-points, spin-polarised, light settings) on 4 vCPUs (Intel Xeon), summing to 62 s.", "Our DFT code, r²SCAN relaxation (8 atoms, 300 k-points, 6 steps): 21 s on 4 vCPUs (Intel Xeon).", "Our DFT code, r²SCAN single point with band energies (8 atoms, 384 k-points, bands at 175 k-points): 16 s on 4 vCPUs (Intel Xeon).", "Our DFT code, r²SCAN single point with density of states (8 atoms, 144 k-points, 1,152-point k-mesh for the density of states): 18 s on 4 vCPUs (Intel Xeon).", "Our DFT code, r²SCAN+SOC single point with density of states (8 atoms, 144 k-points, 1,152-point k-mesh for the density of states): 15 s on 16 vCPUs (Intel Xeon).", "Together these used 12 vCPU-minutes."]}}